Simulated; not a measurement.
{"formula": "LaY0.75Pd0.25O3", "space_group": "Pnma", "property": "random alloy", "of": {"alloy": "LaY1-xPdxO3", "x": 0.25}, "method": {"name": "r²SCAN on a special quasirandom cell of 80 atoms, at 0 K and without the entropy of mixing; the gap is HSE06's without spin–orbit coupling, from that cell's highest filled level to its lowest empty one", "program": "The DFT code, and icet 4.0 for the arrangement", "known_error": "We have no test on such magnets, and in our tests on 44 magnetic insulators of 3d metals HSE06 missed the measured gap by 0.7 eV on average."}, "notes": ["The gap is that of one small arrangement, whose outermost levels may lie on a few atoms, so it can differ in a larger cell.", "In our tests two codes' mixing energies differed by up to 1.3 meV per atom, which here would be 0.03 eV in the interaction parameter.", "Without a U, r²SCAN's gap in a compound with moments on an open d shell can be several times too narrow, or missing.", "The cell holds only 4 Pd atoms, so it is a rough stand-in for a random alloy.", "The distances are means over each shared site's 6 nearest atoms."], "caution": "Some of these results are doubtful; see the notes after them.", "values": {"band_gap_eV": 1.64, "mixing_energy_meV_per_atom": 23.0, "interaction_parameter_eV_per_shared_site": 0.613, "formation_energy_eV_per_atom": -3.335, "net_spin_moment_μB_per_atom": 0.02, "mean_sizes_of_spin_moments_in_atomic_spheres_μB": {"Pd": 0.28}, "density_g_per_cm3": 6.32, "volume_Å3_per_atom": 14.73, "volume_above_vegards_law_percent": 0.3, "mean_nearest_neighbour_distances_Å": {"Y–O": 2.25, "Pd–O": 2.15}}, "structure": {"cell": {"a": 6.023, "b": 8.441, "c": 5.796}, "sites": [["La", "4c", 0.0523, 0.25, 0.485], [{"Y": 0.75, "Pd": 0.25}, "4a", 0, 0, 0], ["O", "4c", 0.4437, 0.25, 0.6224], ["O", "8d", 0.1975, 0.5642, 0.6951]], "relaxed_in": "r²SCAN", "starting_structure": "one between the relaxed LaYO3 and LaPdO3, both begun in the structure of LaYO3, which is a calculated one from the Materials Project"}, "ground_state": {"method": "r²SCAN", "program": "dft", "energy_above_hull_meV_per_atom": 52}, "notes_on_the_results": {"notes": ["Among measured and predicted phases the hull is of Y2O3 (Ia-3), La4PdO7 (P-1), La2O3 (P-3m1) and Y2Pd2O7 (Fd-3m), and lies 29 meV per atom below the end members in this structure, from which the mixing energy is taken.", "Neither end member was found to have moments, and the cell was started with parallel spins on Pd. Another cell, which was started without spin, gave a mixing energy of 23.0 meV per atom, at x = 0.25. No other start was tried, so a lower state may exist.", "The structure is the supercell's average, in LaYO3's symmetry, and the atoms lie up to 0.48 Å from its sites. A learned potential took the relaxation's first steps, and DFT finished it.", "The formation energy is relative to double hcp La, hcp Y (ferromagnetic in r²SCAN, unlike the real metal; the moments lower that metal by about 40 meV per Y atom), fcc Pd (ferromagnetic in r²SCAN, unlike the real metal; the moments lower that metal by about 10 meV per Pd atom) and O₂ molecules.", "The La₄PdO₇ on the hull lies 6 meV per atom below a measured form, which is in space group C2/m (COD 1000484)."]}, "run_times": {"this_property": ["r²SCAN single point, 2 runs (20 atoms): 12 s (36 k-points, spin-polarised) and 16 s (144 k-points) on 4 vCPUs (Intel Xeon 6975P-C).", "r²SCAN relaxation (20 atoms, 36 k-points, 6 steps): 36 s on 4 vCPUs (Intel Xeon Platinum 8259CL).", "r²SCAN single point with band energies, 3 runs (20 atoms, 36 k-points): from 12 s (bands at 15 k-points) to 22 s (bands at 36 k-points) on 4 vCPUs, summing to 54 s.", "The learned potential PET-MAD, first guess at the structure, which DFT may not use (20 atoms): 13 s on 4 vCPUs (AMD EPYC).", "r²SCAN single point, 7 runs (20 atoms): from 17 s (72 k-points, light settings) to 50 s (72 k-points, spin-polarised, light settings) on 4 vCPUs (Intel Xeon), summing to 3.7 min.", "r²SCAN single point, 31 runs: from 11 s (40 atoms, 36 k-points, spin-polarised, light settings) to 15 min (80 atoms, 108 k-points) on 16 vCPUs, summing to 47 min.", "r²SCAN single point (80 atoms, 100 k-points, spin-polarised): 7.3 min on 32 vCPUs (Intel Xeon).", "r²SCAN relaxation, 10 runs: from 26 s (20 atoms, 72 k-points, spin-polarised, 6 steps) to 10 min (80 atoms, 48 k-points, spin-polarised, 4 steps) on 16 vCPUs (Intel Xeon), summing to 34 min.", "r²SCAN single point with band energies (20 atoms, 200 k-points, bands at 148 k-points): 29 s on 16 vCPUs (Intel Xeon).", "r²SCAN single point with band energies, 2 runs (80 atoms, 100 k-points, spin-polarised): 12 min (bands at 74 k-points) and 15 min (bands at 109 k-points) on 32 vCPUs (Intel Xeon).", "The learned potential PET-OMat, relaxations of the shaken end members, with the choice of their supercell (80 atoms): 28 s on 4 vCPUs (AMD EPYC).", "icet and the learned potential PET-OMat, search for a special quasirandom structure, and its relaxation to start DFT from (80 atoms): 48 s on 4 vCPUs (AMD EPYC).", "r²SCAN relaxation, unconverged, 4 runs (80 atoms, 48 k-points, 6 steps): from 11 min to 23 min (spin-polarised) on 16 vCPUs (Intel Xeon), summing to 63 min.", "HSE06 single point with band energies (80 atoms, 4 k-points, bands at 3 k-points, spin-polarised): 6.5 min on 32 vCPUs (Intel Xeon).", "Together these used 61 vCPU-hours.", "Its runs, timed or not, include those on its pure end members."]}}